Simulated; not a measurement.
{"formula": "Rb2Na3ReO6", "space_group": "C2/m", "property": "point defect", "of": {"defect": "interstitial Rb"}, "method": {"name": "HSE06 supercell at one k-point, with the atoms held where r²SCAN left them after a search in PBEsol, and corrected for its size", "program": "VASP 6.6.1, with our DFT code for the band gap and the permittivities, and pydefect 0.10.1 for the correction"}, "notes": ["Charges from +1 to −1 were calculated, in a supercell of 48 atoms whose images lie 9.6 Å apart. There, at one mean-value k-point, away from Γ, VASP relaxed six defect structures with PBEsol, and then, with r²SCAN, the best at each charge that the defect held. A relaxation stops, often at its first step in the second functional, once it is predicted to gain under 4 meV more in the first or 8 meV in the second, and that gain is counted. One that runs out of steps may have up to 50 meV left. The size correction (after Kumagai and Oba) uses a static permittivity of 10.0 to 17.6 by axis.", "Only its likeliest places were calculated, so a lower one may have been missed. Only the nearest neighbours are listed, so longer bonds may be left out.", "The remaining notes are on the crystal's structure and ground state.", "The gap in r²SCAN is typically 20 to 30% too narrow, by our tests."], "caution": "Some of these results are doubtful; see the notes after them.", "structure": {"cell": {"a": 5.78, "b": 10.392, "c": 6.466, "beta": 115.15}, "sites": [["Rb", "4g", 0, 0.3251, 0], ["Na", "2a", 0, 0, 0], ["Na", "4h", 0, 0.1659, 0.5], ["Re", "2d", 0, 0.5, 0.5], ["O", "4i", 0.3033, 0, 0.6673], ["O", "8j", 0.2179, 0.371, 0.6952]], "relaxed_in": "r²SCAN", "starting_structure": "a calculated one from the Open Quantum Materials Database"}, "values": {"host_band_gap_eV": 3.54, "stable_charges": [1, 0], "further_charges_may_be_stable": true, "transition_levels": [{"charges": "+1/0", "above_valence_band_eV": null, "below_conduction_band_eV": null}]}, "ground_state": {"method": "r²SCAN", "program": "our DFT code", "energy_above_hull_meV_per_atom": 43, "magnetic_order": "none"}, "notes_on_the_results": {"notes": ["VASP then ran HSE06 on two of the defect's structures and on the perfect cell, with the atoms held. Those are the states that were stable in r²SCAN or might become so, and the hybrid hasn't tested any other charge. The valence-band top is the perfect cell's highest level, moved by r²SCAN's step from its k-point to the true top, and the gap of 3.5 eV is HSE06's by our DFT code. These values leave out spin–orbit coupling, which narrows the ground state's gap by 0.05 eV.", "As the Fermi level rises through the gap, the defect's charge goes from +1 to 0. (+1/0) isn't settled: at a charge of 0, the study in r²SCAN, with self-interaction taken out, traps its electron, and the hybrid binds it less than that study does, and by under 0.6 eV if at all, on a structure from that study. It isn't known whether the defect can turn negative.", "Counting from the valence-band top, the study from r²SCAN's energies, in the same gap, has (+1/0) at 2.50 eV. That study's energy at a charge of 0 isn't plain r²SCAN's, whose self-interaction tends to spread a carrier. The trapped electron's energy is taken from its orbital, as calculated in the same structure without that carrier.", "At a charge of +1, it has 5 O at 2.56 to 2.81 Å, 1 Na at 2.66 Å and 2 Rb at 3.12 Å, and one Na atom has moved 1.9 Å away from it.", "With self-interaction taken out, the study in r²SCAN traps an electron 1.04 eV from the conduction-band bottom, at a charge of 0. Methods can differ by half an eV or more on such a carrier, even on one structure.", "These further numbers aren't settled. A state at a charge of 0 isn't counted, since a carrier is bound less than in r²SCAN with its self-interaction taken out. If it is counted, then by HSE06's own states, at +1 and 0, (+1/0) lies 0.60 eV below the conduction-band bottom.", "No starting structure put a second electron into the first one's distortion, so a state with two may lie lower than any here, which would deepen its level or add one.", "HSE06 often makes so wide a gap too narrow, by a few tenths of an eV or, in the widest, by over 2 eV, so levels may lie further from one edge or both than is given, and one just inside the true gap may be missed."], "on_the_method": {"known_error": "This sort of defect wasn't checked systematically, but donors' levels deeper than 0.1 eV were 0.3 eV from measured ones on average, and anion vacancies' 0.5 eV."}}, "run_times": {"this_property": ["Our DFT code, r²SCAN single point (12 atoms, 4×4×4 k-mesh): 11 s on 4 vCPUs (Intel Xeon).", "Our DFT code, HSE06 single point (12 atoms, 4×4×4 k-mesh): 22 s on 16 vCPUs (AMD EPYC).", "Our DFT code, r²SCAN single point with band energies (12 atoms, 5×5×5 k-mesh, bands at 4 k-points): 13 s on 4 vCPUs (Intel Xeon).", "Our DFT code, r²SCAN DFPT Γ-point phonons, permittivity and Born charges with their ground state (12 atoms, 100 k-points, further k-points of its own for the field's response): 41 s on 16 vCPUs (Intel Xeon).", "pydefect, finite-size charge corrections, 12 runs: 2 to 3 s each on 4 vCPUs, summing to 28 s.", "Its runs, timed or not, include those on the perfect crystal, and the semilocal search for the defect's structures."]}}